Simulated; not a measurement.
{"formula": "Ti2Bi", "space_group": "I4/mmm", "property": "electron–phonon coupling and superconductivity", "method": {"name": "An attempt at harmonic phonons and their coupling to the electrons by linear response in r²SCAN, without spin–orbit coupling", "program": "dft", "known_error": "In our tests, several metals that have been made had an imaginary phonon in PBEsol, and of the 48 that didn't, three had one in r²SCAN."}, "notes": ["The run wasn't on the structure given, but on the one to which it relaxes again in r²SCAN without moments.", "The remaining notes are on the crystal's structure and ground state.", "r²SCAN can give a metal moments that are too large, or that the real one lacks, and can choose the wrong order."], "values": {"electron_phonon_coupling_lambda": null, "superconducting_temperature_K": null}, "structure": {"cell": {"a": 4.329, "c": 13.799}, "sites": [["Ti", "4c", 0, 0.5, 0], ["Ti", "4e", 0, 0, 0.1312], ["Bi", "4e", 0, 0, 0.3505]], "relaxed_in": "r²SCAN", "starting_structure": "a calculated one from the Materials Project"}, "ground_state": {"method": "r²SCAN", "program": "dft", "energy_above_hull_meV_per_atom": 0, "magnetic_order": "antiferromagnetic"}, "notes_on_the_results": {"notes": ["No value is given. The ground state has moments, which a run in PBEsol didn't keep, and this calculation is of the crystal without them.", "In r²SCAN it has an imaginary harmonic phonon, of 4.1i meV at q = (0.33, 0.33, 0) in the reciprocal axes of the cell that is given. The crystal may distort, or be held by its atoms' own motion, or the functional may be wrong. A mode this small can also come from too few k-points. In that phonon, Ti has 96% of the atoms' mean square displacement. That displacement is 100% in the plane of a and b. Of the mean square motion between Ti and its nearest neighbours (Bi and Ti), 21% is along the bonds and the rest across them. The run stops at the first phonon past about 2.5i meV, so any that it hadn't reached may be more strongly imaginary."]}, "run_times": {"this_property": ["r²SCAN single point, 2 runs (6 atoms): 4 s (64 k-points) and 12 s (800 k-points) on 4 vCPUs (AMD EPYC).", "r²SCAN relaxation (6 atoms, 288 k-points, 7 steps): 18 s on 4 vCPUs (AMD EPYC).", "r²SCAN DFPT electron–phonon coupling with its ground state, Boltzmann resistivity and Eliashberg equations, stopped early after an imaginary phonon (6 atoms, 243 k-points, 9-point q-mesh): 16 min on 16 vCPUs (AMD EPYC).", "Together these used 4.2 vCPU-hours."]}}